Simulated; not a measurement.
{"material": "monolayer HfSe₂ on NbC(100)", "family": "contacts to monolayer semiconductors", "design": {"channel": "HfSe2", "contact": "NbC", "face": null}, "system": "monolayer HfSe₂ on NbC(100)", "channel": "HfSe₂", "contact": "NbC", "contact_structure": "rock salt", "contact_face": "(100)", "method": "One unstrained sheet on a slab of the contact, relaxed in r²SCAN+rVV10 by our DFT code, with 0.1 eV of Gaussian smearing, from a structure that the learned potential PET-MAD had chosen and relaxed. The free sheet's HSE06 band edges, with spin–orbit shifts from r²SCAN in VASP, are placed by the electrostatic potential at the sheet's innermost atoms. The values are the cells' weighted mean.", "check_against_measurements": {"summary": "Against published spectra of 18 monolayers on clean conductors (such as those of Bruix et al.), hole barriers were 0.20 eV off (root mean square, and 0.64 at worst), and the change from one channel to another 0.13 eV off, while three monolayer transistors' electron barriers (Xing et al. and Liu et al.) were 0.16 to 0.63 eV under the calculated ones. The change from one contact to another is much less sure: in those spectra it was 0.23 eV off, no better than predicting no change (0.20), and in devices, mostly of thicker flakes that were calculated as one sheet, it was 0.34 eV off against 0.42, a gain that rests on one laboratory's series, with only 5 of 14 large calculated changes measured at half their size or more. One more measured contact gave no result, as its relaxation didn't settle. A later comparison, with one spectrum each of MoSSe, WSSe, PtTe₂, phosphorene, arsenene and PbI₂ (such as that of Sakano et al.), was worse: their hole barriers were 0.38 eV off (0.73 for phosphorene), and a change of channel 0.41 eV, against 0.73 for predicting none. Beyond those, only the dichalcogenides of Mo and W, PtSe₂, InSe and GaSe were compared. The other properties, the metallic compounds and most of the other contacts weren't.", "properties": {"electron barrier": {"bar": "missed, with an error of 0.23 eV in a change of contact in spectra, against 0.20 for predicting no change, though it met the bar in devices and, over all the spectra, for a change of channel", "least_change_taken_as_resolved": "0.45 eV"}, "hole barrier": {"bar": "missed, with an error of 0.23 eV in a change of contact in spectra, against 0.20 for predicting no change, though it met the bar in devices and, over all the spectra, for a change of channel", "least_change_taken_as_resolved": "0.45 eV"}}, "failed": {"a barrier's change between two contacts, against spectra": "an error in a change of 0.23 eV, against a bar of 0.40 and 0.20 for predicting no change, though it beat that against devices"}}, "limits": "This is an ideal, clean and static contact to an undoped sheet, unlike a metal that is evaporated straight onto one. The free sheet's edges are moved rigidly, which leaves out the contact's screening of the gap and the mixing of their states. Barriers read from transistors can be far lower. Only pure Fe, Co and Ni have spin, and no charge density wave is looked for, though a contact's free top layer can relax into one. The sheet can shift one thin slab's work function by up to about 0.3 eV.", "caution": "Some of these results are doubtful; see the notes after them.", "definitions": "The electron barrier is the sheet's conduction edge less the Fermi level, and the hole barrier the Fermi level less its valence edge. The spacing is between the two facing planes of atoms. The work of separation parts the two without letting either relax.", "free_sheet": {"structure": "1T", "lattice_A": [3.754, 3.754], "ionisation_energy_eV": 5.908, "electron_affinity_eV": 4.772}, "values": {"electron_barrier_eV": 0.199, "hole_barrier_eV": 0.937, "work_function_of_slab_underside_eV": 3.732, "vacuum_level_change_on_adding_sheet_eV": 1.097, "rigid_work_of_separation_J_per_m2": 0.838, "spacing_between_outer_planes_A": 2.884}, "cells": [{"contact_thickness": "4 planes", "contact_strains": [0.0276, -0.0112], "area_A2": 61.04, "weight": 0.5, "values": {"electron_barrier_eV": 0.196, "hole_barrier_eV": 0.94, "work_function_of_slab_underside_eV": 3.711, "vacuum_level_change_on_adding_sheet_eV": 1.113, "rigid_work_of_separation_J_per_m2": 0.839, "spacing_between_outer_planes_A": 2.892}, "largest_force_eV_per_A": 0.01, "structure_from_learned_potential": {"cell_A": [[-0.0, 6.503, 0.0], [-9.386, -3.251, 0.0], [0.0, 0.0, 26.842]], "symbols": ["Hf", "Se", "Se", "Hf", "Se", "Se", "Hf", "Se", "Se", "Hf", "Se", "Se", "Hf", "Se", "Se", "Nb", "Nb", "Nb", "Nb", "Nb", "Nb", "C", "C", "C", "C", "C", "C", "Nb", "Nb", "Nb", "Nb", "Nb", "Nb", "C", "C", "C", "C", "C", "C", "Nb", "Nb", "Nb", "Nb", "Nb", "Nb", "C", "C", "C", "C", "C", "C", "Nb", "Nb", "Nb", "Nb", "Nb", "Nb", "C", "C", "C", "C", "C", "C"], "positions_A": [[-7.533, 5.422, 18.311], [-7.534, 7.6, 19.841], [-5.695, 6.51, 16.691], [-3.778, 5.424, 18.296], [-3.786, 7.592, 19.84], [-1.925, 6.517, 16.718], [-5.654, 8.675, 18.295], [-5.644, 10.843, 19.84], [-3.736, 9.763, 16.692], [-0.022, 5.425, 18.29], [-0.023, 7.586, 19.842], [1.878, 6.517, 16.718], [-1.9, 8.674, 18.311], [-1.894, 10.852, 19.84], [-0.022, 9.756, 16.688], [-0.0, -0.001, 13.617], [-3.105, 0.001, 13.627], [-6.237, 0.002, 13.654], [-0.002, 3.253, 13.662], [-3.152, 3.253, 13.653], [-6.283, 3.252, 13.626], [-7.824, -1.626, 13.804], [-1.565, 1.626, 13.805], [-4.693, 1.624, 13.806], [-7.822, 1.622, 13.809], [-1.568, 4.874, 13.81], [-4.696, 4.875, 13.806], [-7.822, 1.626, 11.493], [-1.564, 4.877, 11.493], [-4.693, 4.877, 11.493], [-7.822, -1.626, 11.493], [-1.564, 1.626, 11.493], [-4.693, 1.626, 11.493], [-6.257, 3.252, 11.565], [0.0, 0.0, 11.565], [-3.129, 0.0, 11.565], [-6.257, 0.0, 11.565], [0.0, 3.252, 11.565], [-3.129, 3.252, 11.565], [-6.257, 0.0, 9.35], [0.0, 3.252, 9.35], [-3.129, 3.252, 9.35], [-6.257, 3.252, 9.35], [0.0, 0.0, 9.35], [-3.129, 0.0, 9.35], [-4.693, 1.626, 9.251], [-7.822, 1.626, 9.251], [-1.564, 4.877, 9.251], [-4.693, -1.626, 9.251], [-7.822, -1.626, 9.251], [-1.564, 1.626, 9.251], [-4.693, -1.626, 7.201], [-7.822, -1.626, 7.201], [-1.564, 1.626, 7.201], [-4.693, 1.626, 7.201], [-7.822, 1.626, 7.201], [-1.564, 4.877, 7.201], [-3.129, 0.0, 7.0], [-6.257, 0.0, 7.0], [0.0, 3.252, 7.0], [-3.129, 3.252, 7.0], [-6.257, 3.252, 7.0], [0.0, 0.0, 7.0]]}, "structure_after_dft": {"cell_A": [[-0.0, 6.503, 0.0], [-9.386, -3.251, 0.0], [0.0, 0.0, 26.842]], "symbols": ["Hf", "Se", "Se", "Hf", "Se", "Se", "Hf", "Se", "Se", "Hf", "Se", "Se", "Hf", "Se", "Se", "Nb", "Nb", "Nb", "Nb", "Nb", "Nb", "C", "C", "C", "C", "C", "C", "Nb", "Nb", "Nb", "Nb", "Nb", "Nb", "C", "C", "C", "C", "C", "C", "Nb", "Nb", "Nb", "Nb", "Nb", "Nb", "C", "C", "C", "C", "C", "C", "Nb", "Nb", "Nb", "Nb", "Nb", "Nb", "C", "C", "C", "C", "C", "C"], "positions_A": [[-7.531, 5.411, 18.232], [-7.538, 7.587, 19.739], [-5.694, 6.494, 16.61], [-3.779, 5.41, 18.205], [-3.783, 7.57, 19.753], [-1.936, 6.511, 16.615], [-5.649, 8.662, 18.204], [-5.642, 10.821, 19.752], [-3.733, 9.744, 16.61], [-0.02, 5.415, 18.169], [-0.02, 7.555, 19.75], [1.89, 6.511, 16.616], [-1.896, 8.662, 18.232], [-1.886, 10.838, 19.738], [-0.019, 9.732, 16.604], [0.001, -0.001, 13.647], [-3.104, 0.0, 13.667], [-6.237, 0.001, 13.69], [-0.001, 3.252, 13.696], [-3.15, 3.254, 13.689], [-6.282, 3.253, 13.665], [-7.823, -1.619, 13.76], [-1.563, 1.632, 13.76], [-4.693, 1.626, 13.765], [-7.822, 1.62, 13.764], [-1.563, 4.872, 13.764], [-4.693, 4.878, 13.765], [-7.822, 1.626, 11.508], [-1.564, 4.877, 11.508], [-4.693, 4.877, 11.508], [-7.822, -1.626, 11.508], [-1.564, 1.626, 11.508], [-4.693, 1.626, 11.508], [-6.257, 3.252, 11.604], [0.0, 0.0, 11.604], [-3.129, 0.0, 11.604], [-6.257, 0.0, 11.604], [0.0, 3.252, 11.604], [-3.129, 3.252, 11.604], [-6.257, 0.0, 9.392], [0.0, 3.252, 9.392], [-3.129, 3.252, 9.392], [-6.257, 3.252, 9.392], [0.0, 0.0, 9.392], [-3.129, 0.0, 9.392], [-4.693, 1.626, 9.266], [-7.822, 1.626, 9.266], [-1.564, 4.877, 9.266], [-4.693, -1.626, 9.266], [-7.822, -1.626, 9.266], [-1.564, 1.626, 9.266], [-4.693, -1.626, 7.231], [-7.822, -1.626, 7.231], [-1.564, 1.626, 7.231], [-4.693, 1.626, 7.231], [-7.822, 1.626, 7.231], [-1.564, 4.877, 7.231], [-3.129, 0.0, 7.072], [-6.257, 0.0, 7.072], [0.0, 3.252, 7.072], [-3.129, 3.252, 7.072], [-6.257, 3.252, 7.072], [0.0, 0.0, 7.072]]}}, {"contact_thickness": "5 planes", "contact_strains": [0.0276, -0.0112], "area_A2": 61.04, "weight": 0.5, "values": {"electron_barrier_eV": 0.202, "hole_barrier_eV": 0.935, "work_function_of_slab_underside_eV": 3.752, "vacuum_level_change_on_adding_sheet_eV": 1.082, "rigid_work_of_separation_J_per_m2": 0.838, "spacing_between_outer_planes_A": 2.877}, "largest_force_eV_per_A": 0.032, "structure_from_learned_potential": {"cell_A": [[-0.0, 6.503, 0.0], [-9.386, -3.251, 0.0], [0.0, 0.0, 29.085]], "symbols": ["Hf", "Se", "Se", "Hf", "Se", "Se", "Hf", "Se", "Se", "Hf", "Se", "Se", "Hf", "Se", "Se", "Nb", "Nb", "Nb", "Nb", "Nb", "Nb", "C", "C", "C", "C", "C", "C", "Nb", "Nb", "Nb", "Nb", "Nb", "Nb", "C", "C", "C", "C", "C", "C", "Nb", "Nb", "Nb", "Nb", "Nb", "Nb", "C", "C", "C", "C", "C", "C", "Nb", "Nb", "Nb", "Nb", "Nb", "Nb", "C", "C", "C", "C", "C", "C", "Nb", "Nb", "Nb", "Nb", "Nb", "Nb", "C", "C", "C", "C", "C", "C"], "positions_A": [[-7.532, 5.422, 20.555], [-7.534, 7.599, 22.084], [-5.694, 6.509, 18.935], [-3.777, 5.422, 20.541], [-3.785, 7.59, 22.084], [-1.925, 6.516, 18.961], [-5.652, 8.674, 20.54], [-5.644, 10.842, 22.084], [-3.734, 9.762, 18.936], [-0.021, 5.424, 20.532], [-0.021, 7.584, 22.085], [1.881, 6.516, 18.962], [-1.899, 8.673, 20.555], [-1.892, 10.851, 22.083], [-0.021, 9.754, 18.93], [-0.001, -0.002, 15.869], [-3.105, -0.0, 15.879], [-6.238, 0.001, 15.908], [-0.002, 3.252, 15.916], [-3.153, 3.252, 15.907], [-6.284, 3.25, 15.878], [-7.824, -1.626, 16.057], [-1.566, 1.625, 16.057], [-4.693, 1.623, 16.06], [-7.823, 1.621, 16.063], [-1.568, 4.872, 16.063], [-4.697, 4.874, 16.059], [-7.822, 1.626, 13.765], [-1.564, 4.877, 13.765], [-4.693, 4.877, 13.765], [-7.822, -1.626, 13.765], [-1.564, 1.626, 13.765], [-4.693, 1.626, 13.765], [-6.257, 3.252, 13.802], [0.0, 0.0, 13.802], [-3.129, 0.0, 13.802], [-6.257, 0.0, 13.802], [0.0, 3.252, 13.802], [-3.129, 3.252, 13.802], [-6.257, 0.0, 11.537], [0.0, 3.252, 11.537], [-3.129, 3.252, 11.537], [-6.257, 3.252, 11.537], [0.0, 0.0, 11.537], [-3.129, 0.0, 11.537], [-4.693, 1.626, 11.537], [-7.822, 1.626, 11.537], [-1.564, 4.877, 11.537], [-4.693, -1.626, 11.537], [-7.822, -1.626, 11.537], [-1.564, 1.626, 11.537], [-4.693, -1.626, 9.328], [-7.822, -1.626, 9.328], [-1.564, 1.626, 9.328], [-4.693, 1.626, 9.328], [-7.822, 1.626, 9.328], [-1.564, 4.877, 9.328], [-3.129, 0.0, 9.269], [-6.257, 0.0, 9.269], [0.0, 3.252, 9.269], [-3.129, 3.252, 9.269], [-6.257, 3.252, 9.269], [0.0, 0.0, 9.269], [-3.129, 3.252, 7.206], [-6.257, 3.252, 7.206], [0.0, 0.0, 7.206], [-3.129, 0.0, 7.206], [-6.257, 0.0, 7.206], [0.0, 3.252, 7.206], [-1.564, 4.877, 7.0], [-4.693, -1.626, 7.0], [-7.822, -1.626, 7.0], [-1.564, 1.626, 7.0], [-4.693, 1.626, 7.0], [-7.822, 1.626, 7.0]]}, "structure_after_dft": {"cell_A": [[-0.0, 6.503, 0.0], [-9.386, -3.251, 0.0], [0.0, 0.0, 29.085]], "symbols": ["Hf", "Se", "Se", "Hf", "Se", "Se", "Hf", "Se", "Se", "Hf", "Se", "Se", "Hf", "Se", "Se", "Nb", "Nb", "Nb", "Nb", "Nb", "Nb", "C", "C", "C", "C", "C", "C", "Nb", "Nb", "Nb", "Nb", "Nb", "Nb", "C", "C", "C", "C", "C", "C", "Nb", "Nb", "Nb", "Nb", "Nb", "Nb", "C", "C", "C", "C", "C", "C", "Nb", "Nb", "Nb", "Nb", "Nb", "Nb", "C", "C", "C", "C", "C", "C", "Nb", "Nb", "Nb", "Nb", "Nb", "Nb", "C", "C", "C", "C", "C", "C"], "positions_A": [[-7.529, 5.412, 20.48], [-7.538, 7.591, 21.986], [-5.696, 6.495, 18.86], [-3.776, 5.41, 20.452], [-3.782, 7.574, 22.0], [-1.938, 6.513, 18.863], [-5.649, 8.662, 20.45], [-5.639, 10.825, 22.0], [-3.729, 9.745, 18.861], [-0.019, 5.415, 20.412], [-0.018, 7.558, 21.995], [1.894, 6.513, 18.863], [-1.896, 8.663, 20.479], [-1.882, 10.843, 21.986], [-0.018, 9.732, 18.855], [0.001, -0.002, 15.905], [-3.101, 0.0, 15.928], [-6.234, 0.002, 15.952], [-0.001, 3.251, 15.958], [-3.153, 3.253, 15.951], [-6.285, 3.253, 15.926], [-7.824, -1.62, 16.028], [-1.563, 1.631, 16.028], [-4.693, 1.625, 16.032], [-7.823, 1.62, 16.031], [-1.564, 4.872, 16.032], [-4.694, 4.877, 16.033], [-7.822, 1.626, 13.801], [-1.564, 4.877, 13.801], [-4.693, 4.877, 13.801], [-7.822, -1.626, 13.801], [-1.564, 1.626, 13.801], [-4.693, 1.626, 13.801], [-6.257, 3.252, 13.809], [0.0, 0.0, 13.809], [-3.129, 0.0, 13.809], [-6.257, 0.0, 13.809], [0.0, 3.252, 13.809], [-3.129, 3.252, 13.809], [-6.257, 0.0, 11.566], [0.0, 3.252, 11.566], [-3.129, 3.252, 11.566], [-6.257, 3.252, 11.566], [0.0, 0.0, 11.566], [-3.129, 0.0, 11.566], [-4.693, 1.626, 11.57], [-7.822, 1.626, 11.57], [-1.564, 4.877, 11.57], [-4.693, -1.626, 11.57], [-7.822, -1.626, 11.57], [-1.564, 1.626, 11.57], [-4.693, -1.626, 9.355], [-7.822, -1.626, 9.355], [-1.564, 1.626, 9.355], [-4.693, 1.626, 9.355], [-7.822, 1.626, 9.355], [-1.564, 4.877, 9.355], [-3.129, 0.0, 9.32], [-6.257, 0.0, 9.32], [0.0, 3.252, 9.32], [-3.129, 3.252, 9.32], [-6.257, 3.252, 9.32], [0.0, 0.0, 9.32], [-3.129, 3.252, 7.237], [-6.257, 3.252, 7.237], [0.0, 0.0, 7.237], [-3.129, 0.0, 7.237], [-6.257, 0.0, 7.237], [0.0, 3.252, 7.237], [-1.564, 4.877, 7.074], [-4.693, -1.626, 7.074], [-7.822, -1.626, 7.074], [-1.564, 1.626, 7.074], [-4.693, 1.626, 7.074], [-7.822, 1.626, 7.074]]}}], "notes_on_the_results": {"known_limit": "For monolayer HfSe₂ on NbC(100), the barriers depend on where in the sheet its HSE06 edges are lined up. If r²SCAN+rVV10's potential is read at the face that is away from the contact, in place of the innermost atoms, the electron barrier is about 0.15 eV lower, and the hole barrier as much higher, which is 14% of the sheet's gap. Which reading is the better is untested here, so that is an uncertainty, and not a correction. Both come from the same runs of our DFT code, and differ because the contact doesn't shift the potential evenly through the sheet.", "notes": ["in the slab's own method the sheet's conduction edge lies at +0.03 eV from the Fermi level, so with 0.1 eV of smearing electrons enter that band and hold the Fermi level there; the electron barrier uses HSE06's edge with its spin–orbit shift, which lies at +0.17 eV from that one", "some of the sheet's atoms lie about a bond's length from the contact's, so mixed states may lie in its gap"]}, "run_times": ["starting structure from the learned potential PET-MAD, 2 runs (63 to 75 atoms): 39 to 42 s each on 16 vCPUs (AMD EPYC).", "r²SCAN+rVV10 relaxation in our DFT code, 2 runs (63 to 75 atoms): 218 to 323 s each on 16 vCPUs (AMD EPYC, Intel Xeon).", "r²SCAN+rVV10 single point in our DFT code (63 atoms): 275 s on 16 vCPUs (AMD EPYC).", "r²SCAN+rVV10 single points on the whole and its two parts in our DFT code, 2 runs (63 to 75 atoms): 264 to 285 s each on 16 vCPUs (AMD EPYC).", "r²SCAN+rVV10 single point in our DFT code (75 atoms): 116 s on 60 vCPUs (Intel Xeon)."]}